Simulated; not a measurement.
{"formula": "WPt2", "space_group": "Cmcm", "property": "electric field gradients and quadrupole couplings", "method": {"name": "r²SCAN", "program": "dft", "known_error": "These runs use's own PAW data, which differ from the ground state's."}, "notes": ["The gradients are for atoms at rest. Vzz is the tensor's principal value of largest size.", "Spin–orbit coupling is left out, which can move the gradients at and beside W and Pt. In our tests it moved some heavy elements' by next to nothing, and Bi's in Bi₂Se₃ by over half.", "We haven't compared a gradient at W and Pt with measurement, so the known error doesn't cover it."], "caution": "Some of these results are doubtful; see the notes after them.", "structure": {"cell": {"a": 8.317, "b": 4.836, "c": 4.538}, "sites": [["W", "4c", 0, 0.1797, 0.25], ["Pt", "8g", 0.1643, 0.6771, 0.25]], "relaxed_in": "r²SCAN", "starting_structure": "a calculated one from the Alexandria database"}, "values": {"sites": {"W": {"Vzz_1e21_V_per_m2": 11.1, "asymmetry": 0.93}, "Pt": {"Vzz_1e21_V_per_m2": -1.08, "asymmetry": 0.18, "Vzz_axis": "at 16° to its shortest bond (to Pt)"}}}, "ground_state": {"method": "r²SCAN", "program": "dft", "energy_above_hull_meV_per_atom": 5, "magnetic_order": "none"}, "notes_on_the_results": {"notes": ["At Pt, a coarser mesh of k-points changes the gradient by 5%.", "By Löwdin's projections in the DFT code, Pt's d orbitals hold 8.88 electrons, and dxy + dx²−y² − (dxz + dyz)/2 − dz² is +0.06, with z along the axis of Vzz. These counts move charge from anions to cations, so they compare only between sites with like neighbours, and to about 0.03 electron. A positive imbalance makes Vzz more positive, but uneven p orbitals, which aren't counted, often outweigh it.", "The gradient at Pt is what is left of large parts that cancel.", "At W, a coarser mesh of k-points may change the gradient by up to a quarter, or by 0.04 × 10²¹ V/m² where it is small.", "Where the asymmetry is near 1, Vzz's sign and axis say little.", "The remaining notes are on the crystal's structure and ground state.", "The crystal lies 5 meV per atom above another structure of this formula, one from the Materials Project in space group Immm."]}, "run_times": {"this_property": ["r²SCAN single point with electric field gradients (6 atoms, 4,400 k-points): 69 s on 4 vCPUs (Intel Xeon).", "r²SCAN single point with electric field gradients on a coarser k-mesh as a check (6 atoms, 2,048 k-points): 49 s on 4 vCPUs (Intel Xeon).", "r²SCAN single point (6 atoms, 1,024 k-points): 16 s on 4 vCPUs (AMD EPYC).", "Together these used 8.9 vCPU-minutes."]}}